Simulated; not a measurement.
{"formula": "In(SeH)Se", "space_group": "Cc", "property": "orbital make-up of the electronic states", "method": {"name": "r²SCAN+rVV10, with Löwdin's projections of the states", "program": "our DFT code", "known_error": "In our tests on 61 crystals, our DFT code and VASP agreed within 0.05 eV on a centre and 1 point on a share nine times in ten, but another choice of orbitals often changes a share by 10 to 60% of itself, and typically moves a centre by 0.1 eV, or by 0.3 for an early metal's d and 0.7 for a metal's p."}, "notes": ["Our DFT code projects the states on free atoms' orbitals, made orthogonal by Löwdin's method, and our own script averages over energy, so counts and shares are approximate.", "A shell's centre is the mean energy of the middle 80% of its filled states, over all its element's atoms, and its marks are the means around their 10% and 90% points. Its count includes its share of the bonds, so a formally empty shell has one too.", "Energies are from the valence-band top, and states are counted down to −12 eV, or −17 for In 5s, In 5p and Se 4p. A shell may have gaps between its marks, so its centre is a mean and needn't be a level. Weight in a distant band can pull a mark far out, and the centre too.", "The shares of the highest filled and the lowest empty state are means over any states that are degenerate with them. Those within 0.3 eV can differ, since a flatter band nearby can outweigh that state.", "The rest of the states lies in shells that aren't named, such as most elements' outer s, or in no orbital, as between the atoms.", "These states are calculated without spin–orbit coupling, which would split In 5p and Se 4p."], "caution": "The crystal's structure or ground state is in some doubt; see the notes after the results.", "structure": {"cell": {"a": 13.961, "b": 4.061, "c": 6.965, "beta": 99.6}, "sites": [["In", "4a", 0, 0.2437, 0], ["H", "4a", 0.1857, 0.4381, 0.2338], ["Se", "4a", 0.1831, 0.2075, 0.068], ["Se", "4a", 0.4111, 0.246, 0.8046]], "relaxed_in": "r²SCAN+rVV10", "starting_structure": "a calculated one from the Alexandria database"}, "values": {"filled_shells": {"In 5s": {"electrons_per_atom": 1.0, "centre_eV": -6.13, "lower_mark_eV": -12.3, "upper_mark_eV": -4.1}, "In 5p": {"electrons_per_atom": 1.6, "centre_eV": null, "lower_mark_eV": null, "upper_mark_eV": -1.8}, "H 1s": {"electrons_per_atom": 0.6, "centre_eV": -4.54, "lower_mark_eV": -5.3, "upper_mark_eV": -3.2}, "Se 4p": {"electrons_per_atom": 4.5, "centre_eV": -2.56, "lower_mark_eV": -5.3, "upper_mark_eV": -0.7}}, "shares_within_0.3_eV_of_the_valence_band_top_percent": {"Se 4p": 97, "In 5p": 1, "the rest": 1}, "shares_within_0.3_eV_of_the_conduction_band_bottom_percent": {"In 5s": 44, "Se 4p": 33, "In 5p": 7, "H 1s": 1, "the rest": 16}, "shares_of_the_highest_filled_state_percent": {"Se 4p": 98, "In 5p": 1, "the rest": 1}, "shares_of_the_lowest_empty_state_percent": {"In 5s": 47, "Se 4p": 29, "In 5p": 6, "H 1s": 1, "the rest": 17}}, "ground_state": {"method": "r²SCAN+rVV10", "program": "our DFT code", "energy_above_hull_meV_per_atom": 6, "magnetic_order": "none"}, "notes_on_the_results": {"notes": ["Part of In 5p lies far down, among the s bands, which pull its lower mark down to −13.0 eV, and can pull its centre too, which comes out at −5.27 eV, so neither is given as a value.", "The remaining notes are on the crystal's structure and ground state.", "At its size, the gap in r²SCAN+rVV10 is typically 20 to 40% too narrow, by our tests, and can be under half the real one."]}, "run_times": {"this_property": ["Our DFT code, r²SCAN+rVV10 single point with density of states (8 atoms, 196 k-points, 1,568-point k-mesh for the density of states): 57 s on 16 vCPUs (Intel Xeon)."]}}